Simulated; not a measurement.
{"formula": "MnGaSe3", "space_group": "C2/m", "property": "refractive index and optical absorption", "method": {"name": "r²SCAN+rVV10 by independent particles, moved to HSE06's gap, without excitons, local fields, phonons or spin–orbit coupling", "program": "dft", "known_error": "We have no test on magnets, and in our tests on 54 other crystals with direct gaps over 1.2 eV, it missed the refractive index measured below the gap by 3% on average."}, "notes": ["In a magnet one shift for all transitions is crude, and those within an ion's own shell, which colour many such crystals, are missing. Local fields would lower the index and the absorption most for light polarised perpendicular to its layers. In our tests on four layered semiconductors, that index less the one within the layers was 0.2 to 0.6 too high, so a large birefringence may be half the real one, and a small one many times too small or of the wrong sign.", "HSE06 can hold up moments and open a false gap in a compound that is really a metal, as many with one d electron or a mixed valence are.", "The onsets share the error of HSE06's gap. In our tests on 44 magnetic insulators of 3d metals, HSE06 missed the measured gap, mostly an edge of absorption, by 0.7 eV on average, and was usually too wide.", "The remaining notes are on the crystal's structure and ground state.", "r²SCAN+rVV10 can choose the wrong magnetic order, or give one to a crystal that really has none."], "caution": "The crystal's structure or ground state is in some doubt; see the notes after the results.", "values": {"refractive_index_at_long_wavelengths": 3.63, "electronic_permittivity": 13.2, "refractive_index_at_589_nm": 2.84, "refractive_index_at_589_nm_by_polarisation": {"along b": 2.62, "at 8° from c": 3.05, "nearly perpendicular to the bc plane": 2.9}, "birefringence_at_long_wavelengths": 0.888, "birefringence_at_589_nm": 0.437, "abbe_number": null, "onset_of_direct_absorption_at_1_per_μm_eV": 0.66, "onset_above_band_gap_eV": 0.19, "onset_of_direct_absorption_at_10_per_μm_eV": 0.76, "direct_absorption_at_589_nm_per_μm": 23, "efficiency_of_an_ideal_solar_cell_0.5_μm_thick_by_direct_absorption_percent": 12.2}, "structure": {"cell": {"a": 13.051, "b": 3.671, "c": 10.048, "beta": 95.28}, "sites": [["Mn", "4i", 0.1491, 0, 0.4129], ["Ga", "4i", 0.4334, 0, 0.1969], ["Se", "4i", 0.1391, 0, 0.9196], ["Se", "4i", 0.3533, 0, 0.4199], ["Se", "4i", 0.382, 0, 0.7547]], "relaxed_in": "r²SCAN+rVV10", "starting_structure": "a calculated one from the Alexandria database"}, "ground_state": {"method": "r²SCAN+rVV10", "program": "dft", "energy_above_hull_meV_per_atom": 90, "magnetic_order": "antiferromagnetic"}, "notes_on_the_results": {"notes": ["Every transition is moved up by 0.26 eV, which makes the least direct gap 0.65 eV, as in HSE06. The band gap in HSE06 is 0.47 eV, and without phonons nothing is absorbed between the two.", "The transition across r²SCAN+rVV10's least direct gap is weak: its Kane energy 2|p|²/m is 0.06 eV, as a mean over polarisations. The first transition at that point whose mean Kane energy is 1 eV or more lies 2.98 eV higher.", "The polarisations' onsets lie close together: their spread, from where one reaches 1 per μm to where all do, is 0.06 eV.", "Up to 8 eV, the mean ε₂, smoothed by 0.1 eV, has peaks of 8.8 at 0.9 eV, 8.6 at 1.7 eV, 7.1 at 3.7 eV and 7.4 at 6.2 eV.", "Light of 589 nm lies above the direct gap, so the index there is the real part of a complex one, which we haven't tested and which can change fast with the wavelength. The mean index doesn't rise from 656 nm to 486, where it is 2.81 and 2.53, so it has no Abbe number.", "Sunlight (AM1.5G) offers 66.8 mA/cm² above the band gap of 0.47 eV, of which a film 500 nm thick on a mirror, with no reflection at its front, absorbs 61.0 by direct transitions. With only the radiative loss of a perfect absorber with that gap, a film's efficiency would be 12.2%.", "The remaining notes are on the crystal's structure and ground state.", "Another structure of this formula, one built by analogy with a form of GaCrSe₃, in space group Pnma, lies 56 meV per atom below the crystal.", "Calculated moments can open a gap as narrow as this crystal's in one that is really a metal, as r²SCAN's do in TaSe₂, though a real gap may also be wider."]}, "run_times": {"this_property": ["HSE06 single point with band energies, 4 runs (20 atoms, 20 k-points, spin-polarised): from 40 s to 82 s (both of those: bands at 9 k-points) on 32 vCPUs, summing to 4.7 min.", "PBEsol+U single point, 2 runs (20 atoms, 12 k-points, spin-polarised): 15 to 16 s each on 4 vCPUs (Intel Xeon).", "PBEsol+U search for the lowest filling of the orbitals (20 atoms, 12 k-points, spin-polarised, light settings): 98 s on 4 vCPUs (Intel Xeon).", "r²SCAN+rVV10 single point with independent-particle optics (20 atoms, 80 k-points, 20-point k-mesh for the optics, 260 bands, k·p interpolation between the k-points, spin-polarised): 1.9 min on 16 vCPUs (Intel Xeon).", "r²SCAN+rVV10 single point with independent-particle optics (20 atoms, 80 k-points, 1 k-point for the optics, 45 empty bands, spin-polarised): 62 s on 16 vCPUs (Intel Xeon).", "Together these used 3.4 vCPU-hours."]}}